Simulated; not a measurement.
{"formula": "PrB6", "space_group": "Pm-3m", "property": "relaxed structure and ground state", "method": {"name": "PBE", "program": "VASP 6.6.1", "in_general": "The crystal is relaxed with density functional theory in VASP, a plane-wave PAW code, using PBE, a GGA functional, with spin. DFT starts from a learned potential's guess (PET-MAD or PET-OMat) where that lies near the starting structure, and from the starting structure too where the guess goes far. A few collinear magnetic orders are tried wherever a moment survives, and the relaxation keeps the starting symmetry unless such an order lowers it. All this is at 0 K, for perfectly ordered crystals, without zero-point energy, spin–orbit coupling, a Hubbard U or long-range dispersion forces. VASP gives the energies, forces and stresses, and our own optimiser moves the atoms and the cell, with the stress corrected for the finite cutoff.", "caveats": ["Holding 4f in the core can leave false steps in formation energy against La and Lu, which keep it in the valence. We haven't measured them in PBE. A frozen 4f shell overstates the lanthanides' contraction. In our r²SCAN tests against measured cells, insulators' volumes were typically 2% too large with Pr or Nd and 1 to 2% too small with Dy to Tm, against 0.5% too large with Y, La or Lu.", "Our PAW files hold the 4f electrons of Pr in the core, as those of a trivalent ion, so its 4f moments and levels are left out unless a method treats that shell by name."]}, "notes": ["Pr is calculated as trivalent, with its 4f electrons held in the core, so their moment and levels are left out.", "Holding 4f in the core can leave false steps in formation energy against La and Lu, which keep it in the valence. We haven't measured them in PBE. A frozen 4f shell overstates the lanthanides' contraction. In our r²SCAN tests against measured cells, insulators' volumes were typically 2% too large with Pr or Nd and 1 to 2% too small with Dy to Tm, against 0.5% too large with Y, La or Lu."], "structure": {"cell": {"a": 4.144}, "sites": [["Pr", "1a", 0, 0, 0], ["B", "6f", 0.1999, 0.5, 0.5]], "relaxed_in": "PBE", "starting_structure": "a measured one from the Crystallography Open Database", "before_relaxation": {"space_group": "Pm-3m", "cell": {"a": 4.121}, "sites": [["Pr", "1a", 0, 0, 0], ["B", "6f", 0.207, 0.5, 0.5]]}}, "values": {"volume_Å3_per_atom": 10.17, "density_g_per_cm3": 4.8, "formation_energy_eV_per_atom": -0.481, "band_gap_eV": 0.0, "magnetic_order_without_4f_moments": "none"}, "measured": ["Measured at an unlisted temperature: a = 4.121 Å (Wyckoff, The Structure of Crystals, supplement to the second edition, 1935; COD 5910067). Cells that old were often given in kX units, and so may be 0.2% too short. The relaxed volume is 1.7% larger. In the measured cell, the relaxed fractional coordinates put every atom within 0.03 Å of its measured place."], "notes_on_the_results": {"notes": ["Relaxed PrB₆: space group Pm-3m, 7 atoms in the primitive cell, 10.17 Å³ per atom, 4.80 g/cm³", "Neighbours: Pr has 24 B at 3.05 Å. B has 5 B (1 at 1.66 and 4 at 1.76 Å) and 4 Pr at 3.05 Å.", "Formation energy: −0.481 eV per atom, from double hcp Pr (space group P6_3/mmc) and α-rhombohedral B (space group R-3m).", "Magnetism: no moments survive from a start with parallel spins. Pr's 4f moment is left out, since its 4f electrons are held in the core.", "Band gap (PBE): none, so it is a metal. The density of states at the Fermi level, averaged over about 0.1 eV, is 0.11 per eV per atom."]}, "run_times": {"this_calculation": ["VASP, PBE single point, 2 runs (7 atoms): 8 s (686 k-points) and 10 s (5×5×5 k-mesh, spin-polarised, light settings) on 16 vCPUs.", "The learned potential PET-OMat, finite-difference Hessian to precondition DFT's relaxation (7 atoms): 9 s on 4 vCPUs (AMD EPYC).", "VASP, PBE relaxation (7 atoms, 7×7×7 k-mesh, 2 steps): 13 s on 16 vCPUs (AMD EPYC).", "VASP, PBE single point with band energies (7 atoms, 686 k-points, bands at 78 k-points): 17 s on 16 vCPUs (Intel Xeon).", "Together these used 13 vCPU-minutes."]}}